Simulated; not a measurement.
{"formula": "YNbO4", "space_group": "I4_1/a", "property": "band gap", "method": {"name": "HSE06, without phonons or spin–orbit coupling, but for the values that name the coupling", "program": "dft", "known_error": "In our tests on 35 oxides of early transition metals to which it gave over 4 eV, HSE06's gap was always wider than the measured one, mostly an edge of absorption, by 1.0 eV on average."}, "notes": ["HSE06's band edges were sought on its k-mesh, at points where the ground state's bands lie at or near their edges, and where its own levels pointed to a narrower gap. So a place that symmetry doesn't fix is usually taken from those bands, and is only rough.", "Coordinates of k are in the reciprocal axes of the conventional cell.", "The remaining notes are on the crystal's structure and ground state.", "A measured crystal that otherwise matches it is reported with a distortion to a lower symmetry, which the calculated one lacks."], "values": {"band_gap_eV": 5.46, "gap_type": "indirect", "valence_top_at": "zone-boundary point k = (0, 0, 1)", "conduction_bottom_at": "near k = (0.55, 0.42, 0.07)", "least_direct_gap_eV": 5.64, "least_direct_gap_at": "near k = (0, 0, 0.88)", "band_gap_with_spin_orbit_eV": 5.46}, "measured": ["The measured optical gap is 4.4 eV, at an unstated temperature, from Tauc plots of transmittance, on a single crystal, for the crystal whose published structure has space group C2/c (Zhou et al., 2024).", "A measured optical gap includes the effect of vibrations, which usually narrow it, by as much as 1 eV in the widest gaps. The exciton's binding lowers it too, and only some calculations include that. It can lie above a calculated one where the gap is indirect or forbidden, or where it is read from a Tauc plot, which depends on the kind of transition that is assumed.", "Measured on YNbO4 (C2/c): band gap 4.1 eV (powder, absorption edge and luminescence excitation).", "Measured on YNbO4 (monoclinic fergusonite, C2/c): band gap 4.55 eV (powder, UV-vis diffuse reflectance).", "Measured on YNbO4 (C2/c): band gap 4.4 eV (transmittance).", "Measured on YNbO4 (C2/c): optical gap 4.3 eV (luminescence excitation spectrum)."], "structure": {"origin_choice": 2, "cell": {"a": 5.198, "c": 10.983}, "sites": [["Y", "4a", 0, 0.25, 0.125], ["Nb", "4b", 0, 0.25, 0.625], ["O", "16f", 0.1774, 0, 0.2853]], "relaxed_in": "r²SCAN", "starting_structure": "a calculated one from the Materials Project"}, "ground_state": {"method": "r²SCAN", "program": "dft", "energy_above_hull_meV_per_atom": 0, "band_gap_eV": 4.36, "magnetic_order": "none"}, "notes_on_the_results": {"notes": ["Spin–orbit coupling doesn't change the gap in r²SCAN on this structure, and so is taken not to change HSE06's."]}, "run_times": {"this_property": ["HSE06 single point with band energies (12 atoms, 32 k-points, bands at 3 k-points): 16 s on 16 vCPUs (AMD EPYC).", "r²SCAN+SOC single point with band energies (12 atoms, 75 k-points, with a search for the band edges): 48 s on 16 vCPUs (AMD EPYC).", "Together these used 17 vCPU-minutes.", "Of these, the runs added for a study of the band edges with spin–orbit coupling used 13 vCPU-minutes."]}}